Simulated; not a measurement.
{"material": "monolayer SnO on Cu(111)", "family": "contacts to monolayer semiconductors", "design": {"channel": "SnO", "contact": "Cu", "face": null}, "system": "monolayer SnO on Cu(111)", "channel": "SnO", "contact": "Cu", "contact_structure": "fcc", "contact_face": "(111)", "method": "One unstrained sheet on a slab of the contact, relaxed in r²SCAN+rVV10 by our DFT code, with 0.1 eV of Gaussian smearing, from a structure that the learned potential PET-MAD had chosen and relaxed. The free sheet's HSE06 band edges, with spin–orbit shifts from r²SCAN in VASP, are placed by the electrostatic potential at the sheet's innermost atoms. The values are the cells' weighted mean.", "check_against_measurements": {"summary": "Against published spectra of 18 monolayers on clean conductors (such as those of Bruix et al.), hole barriers were 0.20 eV off (root mean square, and 0.64 at worst), and the change from one channel to another 0.13 eV off, while three monolayer transistors' electron barriers (Xing et al. and Liu et al.) were 0.16 to 0.63 eV under the calculated ones. The change from one contact to another is much less sure: in those spectra it was 0.23 eV off, no better than predicting no change (0.20), and in devices, mostly of thicker flakes that were calculated as one sheet, it was 0.34 eV off against 0.42, a gain that rests on one laboratory's series, with only 5 of 14 large calculated changes measured at half their size or more. One more measured contact gave no result, as its relaxation didn't settle. A later comparison, with one spectrum each of MoSSe, WSSe, PtTe₂, phosphorene, arsenene and PbI₂ (such as that of Sakano et al.), was worse: their hole barriers were 0.38 eV off (0.73 for phosphorene), and a change of channel 0.41 eV, against 0.73 for predicting none. Beyond those, only the dichalcogenides of Mo and W, PtSe₂, InSe and GaSe were compared. The other properties, the metallic compounds and most of the other contacts weren't.", "properties": {"electron barrier": {"bar": "missed, with an error of 0.23 eV in a change of contact in spectra, against 0.20 for predicting no change, though it met the bar in devices and, over all the spectra, for a change of channel", "least_change_taken_as_resolved": "0.45 eV"}, "hole barrier": {"bar": "missed, with an error of 0.23 eV in a change of contact in spectra, against 0.20 for predicting no change, though it met the bar in devices and, over all the spectra, for a change of channel", "least_change_taken_as_resolved": "0.45 eV"}}, "failed": {"a barrier's change between two contacts, against spectra": "an error in a change of 0.23 eV, against a bar of 0.40 and 0.20 for predicting no change, though it beat that against devices"}}, "limits": "This is an ideal, clean and static contact to an undoped sheet, unlike a metal that is evaporated straight onto one. The free sheet's edges are moved rigidly, which leaves out the contact's screening of the gap and the mixing of their states. Barriers read from transistors can be far lower. Only pure Fe, Co and Ni have spin, and no charge density wave is looked for, though a contact's free top layer can relax into one. The sheet can shift one thin slab's work function by up to about 0.3 eV.", "caution": "Some of these results are doubtful; see the notes after them.", "definitions": "The electron barrier is the sheet's conduction edge less the Fermi level, and the hole barrier the Fermi level less its valence edge. The spacing is between the two facing planes of atoms. The work of separation parts the two without letting either relax.", "free_sheet": {"structure": "litharge type", "lattice_A": [3.755, 3.755], "ionisation_energy_eV": 6.131, "electron_affinity_eV": 2.143}, "values": {"electron_barrier_eV": 1.481, "hole_barrier_eV": 2.508, "work_function_of_slab_underside_eV": 4.895, "vacuum_level_change_on_adding_sheet_eV": -1.186, "rigid_work_of_separation_J_per_m2": 1.262, "spacing_between_outer_planes_A": 2.312}, "cells": [{"contact_thickness": "5 planes", "contact_strains": [0.0332, -0.0058], "area_A2": 84.59, "weight": 0.5, "values": {"electron_barrier_eV": 1.479, "hole_barrier_eV": 2.509, "work_function_of_slab_underside_eV": 4.902, "vacuum_level_change_on_adding_sheet_eV": -1.197, "rigid_work_of_separation_J_per_m2": 1.25, "spacing_between_outer_planes_A": 2.317}, "largest_force_eV_per_A": 0.006, "structure_from_learned_potential": {"cell_A": [[-7.51, 0.0, 0.0], [-3.755, -11.265, 0.0], [0.0, 0.0, 26.817]], "symbols": ["Sn", "Sn", "O", "O", "Sn", "Sn", "O", "O", "Sn", "Sn", "O", "O", "Sn", "Sn", "O", "O", "Sn", "Sn", "O", "O", "Sn", "Sn", "O", "O", "Cu", "Cu", "Cu", "Cu", "Cu", "Cu", "Cu", "Cu", "Cu", "Cu", "Cu", "Cu", "Cu", "Cu", "Cu", "Cu", "Cu", "Cu", "Cu", "Cu", "Cu", "Cu", "Cu", "Cu", "Cu", "Cu", "Cu", "Cu", "Cu", "Cu", "Cu", "Cu", "Cu", "Cu", "Cu", "Cu", "Cu", "Cu", "Cu", "Cu", "Cu", "Cu", "Cu", "Cu", "Cu", "Cu", "Cu", "Cu", "Cu", "Cu", "Cu", "Cu", "Cu", "Cu", "Cu", "Cu", "Cu", "Cu", "Cu", "Cu", "Cu", "Cu", "Cu", "Cu", "Cu", "Cu", "Cu", "Cu", "Cu", "Cu", "Cu", "Cu", "Cu", "Cu", "Cu"], "positions_A": [[-13.292, -10.561, 19.77], [-11.418, -8.676, 17.436], [-13.293, -8.673, 18.603], [-11.427, -10.566, 18.566], [-13.277, -6.802, 19.802], [-11.417, -4.93, 17.43], [-13.29, -4.933, 18.603], [-11.425, -6.801, 18.584], [-9.567, -10.575, 19.778], [-7.686, -8.65, 17.488], [-9.566, -8.675, 18.622], [-7.678, -10.553, 18.605], [-9.581, -6.801, 19.817], [-7.684, -4.951, 17.489], [-9.568, -4.93, 18.618], [-7.679, -6.801, 18.667], [-9.572, -3.032, 19.777], [-7.674, -1.201, 17.427], [-9.555, -1.167, 18.568], [-7.678, -3.052, 18.614], [-5.777, -3.046, 19.77], [-3.92, -1.14, 17.422], [-5.795, -1.175, 18.57], [-3.917, -3.039, 18.558], [0.002, -0.038, 15.133], [-6.262, -11.31, 15.167], [-1.252, -2.298, 15.159], [-8.759, -11.308, 15.163], [-3.752, -2.303, 15.131], [-2.504, -4.559, 15.168], [-6.258, -2.298, 15.164], [-5.012, -4.552, 15.135], [-3.75, -6.803, 15.188], [-7.509, -4.545, 15.089], [-6.253, -6.802, 15.158], [-5.012, -9.061, 15.136], [-8.752, -6.802, 15.175], [-7.507, -9.059, 15.089], [-10.011, -9.06, 15.17], [-10.013, -10.514, 13.11], [-5.006, -10.514, 13.11], [-7.51, -1.502, 13.11], [-7.51, -10.514, 13.11], [-2.503, -1.502, 13.11], [-1.252, -3.755, 13.11], [-5.006, -1.502, 13.11], [-3.755, -3.755, 13.11], [-2.503, -6.008, 13.11], [-6.258, -3.755, 13.11], [-5.006, -6.008, 13.11], [-3.755, -8.261, 13.11], [-7.51, -6.008, 13.11], [-6.258, -8.261, 13.11], [-8.761, -8.261, 13.11], [-8.761, -9.763, 11.066], [-3.755, -9.763, 11.066], [-6.258, -0.751, 11.066], [-6.258, -9.763, 11.066], [-1.252, -0.751, 11.066], [-7.51, -3.004, 11.066], [-3.755, -0.751, 11.066], [-2.503, -3.004, 11.066], [-8.761, -5.257, 11.066], [-5.006, -3.004, 11.066], [-3.755, -5.257, 11.066], [-2.503, -7.51, 11.066], [-6.258, -5.257, 11.066], [-5.006, -7.51, 11.066], [-7.51, -7.51, 11.066], [-7.51, -9.012, 9.024], [-10.013, -9.012, 9.024], [-5.006, 0.0, 9.024], [-5.006, -9.012, 9.024], [0.0, 0.0, 9.024], [-6.258, -2.253, 9.024], [-6.258, -11.265, 9.024], [-1.252, -2.253, 9.024], [-7.51, -4.506, 9.024], [-3.755, -2.253, 9.024], [-2.503, -4.506, 9.024], [-8.761, -6.759, 9.024], [-5.006, -4.506, 9.024], [-3.755, -6.759, 9.024], [-6.258, -6.759, 9.024], [-6.258, -8.261, 7.0], [-8.761, -8.261, 7.0], [-7.51, -10.514, 7.0], [-3.755, -8.261, 7.0], [-10.013, -10.514, 7.0], [-5.006, -1.502, 7.0], [-5.006, -10.514, 7.0], [-7.51, -1.502, 7.0], [-6.258, -3.755, 7.0], [-2.503, -1.502, 7.0], [-1.252, -3.755, 7.0], [-7.51, -6.008, 7.0], [-3.755, -3.755, 7.0], [-2.503, -6.008, 7.0], [-5.006, -6.008, 7.0]]}, "structure_after_dft": {"cell_A": [[-7.51, 0.0, 0.0], [-3.755, -11.265, 0.0], [0.0, 0.0, 26.817]], "symbols": ["Sn", "Sn", "O", "O", "Sn", "Sn", "O", "O", "Sn", "Sn", "O", "O", "Sn", "Sn", "O", "O", "Sn", "Sn", "O", "O", "Sn", "Sn", "O", "O", "Cu", "Cu", "Cu", "Cu", "Cu", "Cu", "Cu", "Cu", "Cu", "Cu", "Cu", "Cu", "Cu", "Cu", "Cu", "Cu", "Cu", "Cu", "Cu", "Cu", "Cu", "Cu", "Cu", "Cu", "Cu", "Cu", "Cu", "Cu", "Cu", "Cu", "Cu", "Cu", "Cu", "Cu", "Cu", "Cu", "Cu", "Cu", "Cu", "Cu", "Cu", "Cu", "Cu", "Cu", "Cu", "Cu", "Cu", "Cu", "Cu", "Cu", "Cu", "Cu", "Cu", "Cu", "Cu", "Cu", "Cu", "Cu", "Cu", "Cu", "Cu", "Cu", "Cu", "Cu", "Cu", "Cu", "Cu", "Cu", "Cu", "Cu", "Cu", "Cu", "Cu", "Cu", "Cu"], "positions_A": [[-13.284, -10.566, 19.78], [-11.413, -8.68, 17.439], [-13.29, -8.673, 18.636], [-11.421, -10.567, 18.591], [-13.273, -6.801, 19.812], [-11.411, -4.928, 17.434], [-13.291, -4.933, 18.632], [-11.418, -6.803, 18.609], [-9.562, -10.581, 19.783], [-7.677, -8.659, 17.499], [-9.556, -8.678, 18.646], [-7.671, -10.556, 18.631], [-9.573, -6.802, 19.821], [-7.678, -4.947, 17.496], [-9.555, -4.928, 18.645], [-7.674, -6.803, 18.673], [-9.563, -3.025, 19.781], [-7.669, -1.199, 17.418], [-9.546, -1.164, 18.586], [-7.672, -3.048, 18.626], [-5.774, -3.039, 19.775], [-3.912, -1.137, 17.415], [-5.792, -1.174, 18.584], [-3.91, -3.038, 18.587], [0.006, -0.039, 15.119], [-6.256, -11.305, 15.146], [-1.252, -2.3, 15.142], [-8.761, -11.307, 15.142], [-3.748, -2.299, 15.119], [-2.5, -4.547, 15.158], [-6.254, -2.305, 15.145], [-5.01, -4.544, 15.126], [-3.749, -6.8, 15.176], [-7.506, -4.548, 15.083], [-6.249, -6.804, 15.126], [-5.011, -9.062, 15.127], [-8.764, -6.802, 15.144], [-7.505, -9.054, 15.084], [-10.008, -9.063, 15.158], [-10.013, -10.514, 13.099], [-5.006, -10.514, 13.099], [-7.51, -1.502, 13.099], [-7.51, -10.514, 13.099], [-2.503, -1.502, 13.099], [-1.252, -3.755, 13.099], [-5.006, -1.502, 13.099], [-3.755, -3.755, 13.099], [-2.503, -6.008, 13.099], [-6.258, -3.755, 13.099], [-5.006, -6.008, 13.099], [-3.755, -8.261, 13.099], [-7.51, -6.008, 13.099], [-6.258, -8.261, 13.099], [-8.761, -8.261, 13.099], [-8.761, -9.763, 11.064], [-3.755, -9.763, 11.064], [-6.258, -0.751, 11.064], [-6.258, -9.763, 11.064], [-1.252, -0.751, 11.064], [-7.51, -3.004, 11.064], [-3.755, -0.751, 11.064], [-2.503, -3.004, 11.064], [-8.761, -5.257, 11.064], [-5.006, -3.004, 11.064], [-3.755, -5.257, 11.064], [-2.503, -7.51, 11.064], [-6.258, -5.257, 11.064], [-5.006, -7.51, 11.064], [-7.51, -7.51, 11.064], [-7.51, -9.012, 9.027], [-10.013, -9.012, 9.027], [-5.006, 0.0, 9.027], [-5.006, -9.012, 9.027], [0.0, 0.0, 9.027], [-6.258, -2.253, 9.027], [-6.258, -11.265, 9.027], [-1.252, -2.253, 9.027], [-7.51, -4.506, 9.027], [-3.755, -2.253, 9.027], [-2.503, -4.506, 9.027], [-8.761, -6.759, 9.027], [-5.006, -4.506, 9.027], [-3.755, -6.759, 9.027], [-6.258, -6.759, 9.027], [-6.258, -8.261, 7.005], [-8.761, -8.261, 7.005], [-7.51, -10.514, 7.005], [-3.755, -8.261, 7.005], [-10.013, -10.514, 7.005], [-5.006, -1.502, 7.005], [-5.006, -10.514, 7.005], [-7.51, -1.502, 7.005], [-6.258, -3.755, 7.005], [-2.503, -1.502, 7.005], [-1.252, -3.755, 7.005], [-7.51, -6.008, 7.005], [-3.755, -3.755, 7.005], [-2.503, -6.008, 7.005], [-5.006, -6.008, 7.005]]}}, {"contact_thickness": "6 planes", "contact_strains": [0.0332, -0.0058], "area_A2": 84.59, "weight": 0.5, "values": {"electron_barrier_eV": 1.483, "hole_barrier_eV": 2.506, "work_function_of_slab_underside_eV": 4.889, "vacuum_level_change_on_adding_sheet_eV": -1.175, "rigid_work_of_separation_J_per_m2": 1.273, "spacing_between_outer_planes_A": 2.308}, "largest_force_eV_per_A": 0.005, "structure_from_learned_potential": {"cell_A": [[-7.51, 0.0, 0.0], [-3.755, -11.265, 0.0], [0.0, 0.0, 28.867]], "symbols": ["Sn", "Sn", "O", "O", "Sn", "Sn", "O", "O", "Sn", "Sn", "O", "O", "Sn", "Sn", "O", "O", "Sn", "Sn", "O", "O", "Sn", "Sn", "O", "O", "Cu", "Cu", "Cu", "Cu", "Cu", "Cu", "Cu", "Cu", "Cu", "Cu", "Cu", "Cu", "Cu", "Cu", "Cu", "Cu", "Cu", "Cu", "Cu", "Cu", "Cu", "Cu", "Cu", "Cu", "Cu", "Cu", "Cu", "Cu", "Cu", "Cu", "Cu", "Cu", "Cu", "Cu", "Cu", "Cu", "Cu", "Cu", "Cu", "Cu", "Cu", "Cu", "Cu", "Cu", "Cu", "Cu", "Cu", "Cu", "Cu", "Cu", "Cu", "Cu", "Cu", "Cu", "Cu", "Cu", "Cu", "Cu", "Cu", "Cu", "Cu", "Cu", "Cu", "Cu", "Cu", "Cu", "Cu", "Cu", "Cu", "Cu", "Cu", "Cu", "Cu", "Cu", "Cu", "Cu", "Cu", "Cu", "Cu", "Cu", "Cu", "Cu", "Cu", "Cu", "Cu", "Cu", "Cu", "Cu", "Cu", "Cu"], "positions_A": [[-13.291, -10.562, 21.82], [-11.417, -8.677, 19.486], [-13.292, -8.674, 20.653], [-11.425, -10.568, 20.616], [-13.276, -6.803, 21.852], [-11.416, -4.931, 19.48], [-13.289, -4.934, 20.653], [-11.424, -6.802, 20.634], [-9.565, -10.576, 21.828], [-7.685, -8.651, 19.537], [-9.565, -8.676, 20.672], [-7.677, -10.554, 20.655], [-9.579, -6.802, 21.867], [-7.682, -4.952, 19.539], [-9.566, -4.931, 20.668], [-7.677, -6.802, 20.717], [-9.57, -3.033, 21.827], [-7.673, -1.202, 19.477], [-9.554, -1.168, 20.618], [-7.676, -3.053, 20.665], [-5.776, -3.047, 21.821], [-3.918, -1.142, 19.473], [-5.794, -1.176, 20.62], [-3.916, -3.04, 20.608], [0.001, -0.036, 17.183], [-6.262, -11.31, 17.217], [-1.252, -2.298, 17.209], [-8.759, -11.308, 17.213], [-3.752, -2.304, 17.18], [-2.504, -4.559, 17.218], [-6.258, -2.297, 17.214], [-5.012, -4.552, 17.184], [-3.75, -6.802, 17.239], [-7.509, -4.544, 17.139], [-6.253, -6.802, 17.208], [-5.012, -9.061, 17.186], [-8.752, -6.801, 17.225], [-7.508, -9.059, 17.139], [-10.011, -9.058, 17.22], [-10.013, -10.514, 15.158], [-5.006, -10.514, 15.158], [-7.51, -1.502, 15.158], [-7.51, -10.514, 15.158], [-2.503, -1.502, 15.158], [-1.252, -3.755, 15.158], [-5.006, -1.502, 15.158], [-3.755, -3.755, 15.158], [-2.503, -6.008, 15.158], [-6.258, -3.755, 15.158], [-5.006, -6.008, 15.158], [-3.755, -8.261, 15.158], [-7.51, -6.008, 15.158], [-6.258, -8.261, 15.158], [-8.761, -8.261, 15.158], [-8.761, -9.763, 13.111], [-3.755, -9.763, 13.111], [-6.258, -0.751, 13.111], [-6.258, -9.763, 13.111], [-1.252, -0.751, 13.111], [-7.51, -3.004, 13.111], [-3.755, -0.751, 13.111], [-2.503, -3.004, 13.111], [-8.761, -5.257, 13.111], [-5.006, -3.004, 13.111], [-3.755, -5.257, 13.111], [-2.503, -7.51, 13.111], [-6.258, -5.257, 13.111], [-5.006, -7.51, 13.111], [-7.51, -7.51, 13.111], [-7.51, -9.012, 11.064], [-10.013, -9.012, 11.064], [-5.006, 0.0, 11.064], [-5.006, -9.012, 11.064], [0.0, 0.0, 11.064], [-6.258, -2.253, 11.064], [-6.258, -11.265, 11.064], [-1.252, -2.253, 11.064], [-7.51, -4.506, 11.064], [-3.755, -2.253, 11.064], [-2.503, -4.506, 11.064], [-8.761, -6.759, 11.064], [-5.006, -4.506, 11.064], [-3.755, -6.759, 11.064], [-6.258, -6.759, 11.064], [-6.258, -8.261, 9.024], [-8.761, -8.261, 9.024], [-7.51, -10.514, 9.024], [-3.755, -8.261, 9.024], [-10.013, -10.514, 9.024], [-5.006, -1.502, 9.024], [-5.006, -10.514, 9.024], [-7.51, -1.502, 9.024], [-6.258, -3.755, 9.024], [-2.503, -1.502, 9.024], [-1.252, -3.755, 9.024], [-7.51, -6.008, 9.024], [-3.755, -3.755, 9.024], [-2.503, -6.008, 9.024], [-5.006, -6.008, 9.024], [-5.006, -7.51, 7.0], [-7.51, -7.51, 7.0], [-6.258, -9.763, 7.0], [-10.013, -7.51, 7.0], [-8.761, -9.763, 7.0], [-3.755, -0.751, 7.0], [-3.755, -9.763, 7.0], [-6.258, -0.751, 7.0], [-5.006, -3.004, 7.0], [-1.252, -0.751, 7.0], [-7.51, -3.004, 7.0], [-6.258, -5.257, 7.0], [-2.503, -3.004, 7.0], [-8.761, -5.257, 7.0], [-3.755, -5.257, 7.0]]}, "structure_after_dft": {"cell_A": [[-7.51, 0.0, 0.0], [-3.755, -11.265, 0.0], [0.0, 0.0, 28.867]], "symbols": ["Sn", "Sn", "O", "O", "Sn", "Sn", "O", "O", "Sn", "Sn", "O", "O", "Sn", "Sn", "O", "O", "Sn", "Sn", "O", "O", "Sn", "Sn", "O", "O", "Cu", "Cu", "Cu", "Cu", "Cu", "Cu", "Cu", "Cu", "Cu", "Cu", "Cu", "Cu", "Cu", "Cu", "Cu", "Cu", "Cu", "Cu", "Cu", "Cu", "Cu", "Cu", "Cu", "Cu", "Cu", "Cu", "Cu", "Cu", "Cu", "Cu", "Cu", "Cu", "Cu", "Cu", "Cu", "Cu", "Cu", "Cu", "Cu", "Cu", "Cu", "Cu", "Cu", "Cu", "Cu", "Cu", "Cu", "Cu", "Cu", "Cu", "Cu", "Cu", "Cu", "Cu", "Cu", "Cu", "Cu", "Cu", "Cu", "Cu", "Cu", "Cu", "Cu", "Cu", "Cu", "Cu", "Cu", "Cu", "Cu", "Cu", "Cu", "Cu", "Cu", "Cu", "Cu", "Cu", "Cu", "Cu", "Cu", "Cu", "Cu", "Cu", "Cu", "Cu", "Cu", "Cu", "Cu", "Cu", "Cu", "Cu"], "positions_A": [[-13.282, -10.566, 21.812], [-11.411, -8.681, 19.471], [-13.289, -8.673, 20.667], [-11.419, -10.567, 20.625], [-13.271, -6.803, 21.844], [-11.41, -4.928, 19.468], [-13.289, -4.934, 20.666], [-11.416, -6.804, 20.642], [-9.561, -10.58, 21.818], [-7.677, -8.658, 19.532], [-9.555, -8.678, 20.68], [-7.67, -10.556, 20.665], [-9.572, -6.803, 21.855], [-7.676, -4.95, 19.53], [-9.553, -4.93, 20.678], [-7.672, -6.804, 20.707], [-9.562, -3.027, 21.815], [-7.666, -1.202, 19.453], [-9.544, -1.165, 20.621], [-7.67, -3.05, 20.661], [-5.772, -3.041, 21.81], [-3.911, -1.137, 19.451], [-5.79, -1.175, 20.623], [-3.909, -3.039, 20.622], [0.001, -0.04, 17.161], [-6.26, -11.307, 17.193], [-1.26, -2.304, 17.188], [-8.766, -11.31, 17.186], [-3.754, -2.303, 17.16], [-2.503, -4.549, 17.201], [-6.26, -2.309, 17.191], [-5.017, -4.548, 17.168], [-3.754, -6.804, 17.221], [-7.511, -4.55, 17.121], [-6.254, -6.807, 17.175], [-5.019, -9.067, 17.169], [-8.77, -6.806, 17.192], [-7.51, -9.057, 17.122], [-10.012, -9.067, 17.2], [-10.013, -10.514, 15.142], [-5.006, -10.514, 15.142], [-7.51, -1.502, 15.142], [-7.51, -10.514, 15.142], [-2.503, -1.502, 15.142], [-1.252, -3.755, 15.142], [-5.006, -1.502, 15.142], [-3.755, -3.755, 15.142], [-2.503, -6.008, 15.142], [-6.258, -3.755, 15.142], [-5.006, -6.008, 15.142], [-3.755, -8.261, 15.142], [-7.51, -6.008, 15.142], [-6.258, -8.261, 15.142], [-8.761, -8.261, 15.142], [-8.761, -9.763, 13.109], [-3.755, -9.763, 13.109], [-6.258, -0.751, 13.109], [-6.258, -9.763, 13.109], [-1.252, -0.751, 13.109], [-7.51, -3.004, 13.109], [-3.755, -0.751, 13.109], [-2.503, -3.004, 13.109], [-8.761, -5.257, 13.109], [-5.006, -3.004, 13.109], [-3.755, -5.257, 13.109], [-2.503, -7.51, 13.109], [-6.258, -5.257, 13.109], [-5.006, -7.51, 13.109], [-7.51, -7.51, 13.109], [-7.51, -9.012, 11.071], [-10.013, -9.012, 11.071], [-5.006, 0.0, 11.071], [-5.006, -9.012, 11.071], [0.0, 0.0, 11.071], [-6.258, -2.253, 11.071], [-6.258, -11.265, 11.071], [-1.252, -2.253, 11.071], [-7.51, -4.506, 11.071], [-3.755, -2.253, 11.071], [-2.503, -4.506, 11.071], [-8.761, -6.759, 11.071], [-5.006, -4.506, 11.071], [-3.755, -6.759, 11.071], [-6.258, -6.759, 11.071], [-6.258, -8.261, 9.037], [-8.761, -8.261, 9.037], [-7.51, -10.514, 9.037], [-3.755, -8.261, 9.037], [-10.013, -10.514, 9.037], [-5.006, -1.502, 9.037], [-5.006, -10.514, 9.037], [-7.51, -1.502, 9.037], [-6.258, -3.755, 9.037], [-2.503, -1.502, 9.037], [-1.252, -3.755, 9.037], [-7.51, -6.008, 9.037], [-3.755, -3.755, 9.037], [-2.503, -6.008, 9.037], [-5.006, -6.008, 9.037], [-5.006, -7.51, 7.019], [-7.51, -7.51, 7.019], [-6.258, -9.763, 7.019], [-10.013, -7.51, 7.019], [-8.761, -9.763, 7.019], [-3.755, -0.751, 7.019], [-3.755, -9.763, 7.019], [-6.258, -0.751, 7.019], [-5.006, -3.004, 7.019], [-1.252, -0.751, 7.019], [-7.51, -3.004, 7.019], [-6.258, -5.257, 7.019], [-2.503, -3.004, 7.019], [-8.761, -5.257, 7.019], [-3.755, -5.257, 7.019]]}}], "notes_on_the_results": {"notes": ["the sheet is chemically bound, by over 1 J/m², so mixed states may lie in its gap, and the barriers only say where the free sheet's edges would lie"]}, "run_times": ["starting structure from the learned potential PET-MAD, 2 runs (99 to 114 atoms): 56 to 60 s each on 16 vCPUs (AMD EPYC).", "r²SCAN+rVV10 relaxation in our DFT code, 2 runs (99 to 114 atoms): 344 to 482 s each on 60 vCPUs (AMD EPYC).", "r²SCAN+rVV10 single point in our DFT code, 2 runs (99 to 114 atoms): 323 s each on 60 vCPUs (AMD EPYC).", "r²SCAN+rVV10 single points on the whole and its two parts in our DFT code, 2 runs (99 to 114 atoms): 153 to 361 s each on 60 vCPUs (AMD EPYC, Intel Xeon)."]}